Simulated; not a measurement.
{"series": "Guests on Ga's site in Ga2O3 (C2/m)", "what_changes": "the guest", "about": "These values are gathered from the members' own records, and the series may have further members that aren't given here. A pair of members is compared in the methods that have both. The methods disagree on it if two put it in opposite orders, each by more than any stated margin, and it's otherwise too close to tell if one is within that margin. Signs are counted likewise. A percentage is null where the mean size is within the margin. Agreement between methods doesn't show that they're right.", "quantities": [{"quantity": "the donor level, at which it stops being positive, in eV below the conduction-band bottom", "methods_and_checks": ["Each member is one guest atom in a supercell at one k-point, corrected for the cell's size, and usually by a larger cell in r²SCAN, which in narrow gaps has four. With VASP its structures were searched for in PBEsol and relaxed in r²SCAN, with rVV10 where that is named. The hybrids HSE06 and DD-RSH-CAM, in our DFT code, start mainly from those and from each other's, and r²SCAN's levels are set against HSE06's band edges, so the three aren't independent. Spin–orbit coupling is left out. Where an element has several sites, members may be on different ones. A value that isn't settled is left out, and the members' own records have further doubts. On 104 measured levels r²SCAN was 14% of the gap off on average, which passed our mark. It missed on 3d metals on a site and in Ge. On 105 measured levels HSE06 was 13% of the gap off on average, which passed our mark. It missed on 3d metals on a site, on interstitials and in Ge. On 98 measured levels DD-RSH-CAM was 16% of the gap off on average, which passed our mark. It missed on 3d metals on a site, on interstitials, in Ge, on single acceptors, on interstitial hydrogen and on 3d metals. The tests of the method as it's run here weren't blind: the calculation, and our rules for which values count, were refined after results on those cases had been seen, though nothing was fitted to them. In earlier blind tests against measurement, all three passed our mark on hydrogen and missed it on single donors, and r²SCAN passed it on 3d metals and missed it on single acceptors. A level in the gap is never negative, so the tally of signs says nothing here."], "members": [{"member": "Li", "note": "None is counted, though there may be one, in r²SCAN. It isn't settled in HSE06 and DD-RSH-CAM."}, {"member": "Be", "note": "It isn't settled in r²SCAN. It was also given starting structures that our other runs suggested, which other members may have lacked.", "HSE06": 3.25, "DD-RSH-CAM": 3.82}, {"member": "B", "note": "It rests on a trapped carrier's orbital in r²SCAN.", "r²SCAN": 3.04, "HSE06": 3.35, "DD-RSH-CAM": 3.54}, {"member": "C", "note": "A hydrogen-like model gives it in each method.", "r²SCAN": 0.03, "HSE06": 0.03, "DD-RSH-CAM": 0.03}, {"member": "Na", "note": "None is counted, though there may be one, in r²SCAN. In DD-RSH-CAM a state came from a start with a further trapped hole, which r²SCAN wasn't given. It was also given starting structures that our other runs suggested, which other members may have lacked.", "HSE06": 3.28, "DD-RSH-CAM": 3.82}, {"member": "Mg", "note": "It is (+1/−1) in HSE06. It isn't settled in r²SCAN. In DD-RSH-CAM a state came from a start with a further trapped hole, which r²SCAN wasn't given.", "HSE06": 3.36, "DD-RSH-CAM": 3.9}, {"member": "Al", "note": "None was found in r²SCAN. It isn't settled in HSE06 and DD-RSH-CAM."}, {"member": "Si", "note": "A hydrogen-like model gives it in each method.", "r²SCAN": 0.03, "HSE06": 0.03, "DD-RSH-CAM": 0.03}, {"member": "P", "note": "A hydrogen-like model gives it in each method.", "r²SCAN": 0.03, "HSE06": 0.03, "DD-RSH-CAM": 0.03}, {"member": "K", "note": "None is counted, though there may be one, in each method. In DD-RSH-CAM a state came from a start with a further trapped hole, which r²SCAN wasn't given. It was also given starting structures that our other runs suggested, which other members may have lacked."}, {"member": "Ca", "note": "It is (+1/−1) in HSE06 and DD-RSH-CAM. It isn't settled in r²SCAN.", "HSE06": 3.31, "DD-RSH-CAM": 3.77}, {"member": "Sc", "note": "None was found in r²SCAN. It isn't settled in HSE06 and DD-RSH-CAM."}, {"member": "Ti", "note": "It isn't settled in r²SCAN.", "HSE06": 0.7, "DD-RSH-CAM": 1.49}, {"member": "V", "r²SCAN": 1.48, "HSE06": 1.84, "DD-RSH-CAM": 2.95}, {"member": "Cr", "r²SCAN": 2.51, "HSE06": 3.0, "DD-RSH-CAM": 4.3}, {"member": "Mn", "note": "It isn't settled in DD-RSH-CAM.", "r²SCAN": 1.5, "HSE06": 2.07}, {"member": "Fe", "note": "It is (+2/0) in DD-RSH-CAM.", "r²SCAN": 2.83, "HSE06": 3.57, "DD-RSH-CAM": 4.42}, {"member": "Co", "r²SCAN": 2.78, "HSE06": 3.26, "DD-RSH-CAM": 4.18}, {"member": "Ni", "r²SCAN": 2.56, "HSE06": 3.15, "DD-RSH-CAM": 4.17}, {"member": "Cu", "note": "None is counted, though there may be one, in r²SCAN. It was also given starting structures that our other runs suggested, which other members may have lacked.", "HSE06": 3.83, "DD-RSH-CAM": 4.25}, {"member": "Zn", "note": "None is counted, though there may be one, in r²SCAN.", "HSE06": 3.49, "DD-RSH-CAM": 3.8}, {"member": "Ge", "note": "A hydrogen-like model gives it in each method.", "r²SCAN": 0.03, "HSE06": 0.03, "DD-RSH-CAM": 0.03}, {"member": "As", "note": "It is (+2/0) in each method.", "r²SCAN": 1.33, "HSE06": 1.3, "DD-RSH-CAM": 1.67}, {"member": "Sr", "note": "It is (+1/−1) in HSE06 and DD-RSH-CAM. It isn't settled in r²SCAN. It was also given starting structures that our other runs suggested, which other members may have lacked.", "HSE06": 3.07, "DD-RSH-CAM": 3.58}, {"member": "Y", "note": "None was found in r²SCAN. It isn't settled in HSE06 and DD-RSH-CAM."}, {"member": "Zr", "note": "A hydrogen-like model gives it in each method.", "r²SCAN": 0.03, "HSE06": 0.03, "DD-RSH-CAM": 0.03}, {"member": "Nb", "note": "It isn't settled in r²SCAN and HSE06.", "DD-RSH-CAM": 0.37}, {"member": "Mo", "note": "It isn't settled in r²SCAN and HSE06.", "DD-RSH-CAM": 0.37}, {"member": "Rh", "r²SCAN": 2.39, "HSE06": 2.68, "DD-RSH-CAM": 3.47}, {"member": "In", "note": "None was found in r²SCAN. It isn't settled in HSE06 and DD-RSH-CAM."}, {"member": "Sn", "note": "A hydrogen-like model gives it in each method.", "r²SCAN": 0.03, "HSE06": 0.03, "DD-RSH-CAM": 0.03}, {"member": "Sb", "note": "It is (+2/0) in HSE06 and DD-RSH-CAM. It isn't settled in r²SCAN.", "HSE06": 0.66, "DD-RSH-CAM": 0.96}, {"member": "Ba", "note": "It is (+2/0) in r²SCAN. It is (+2/−1) in HSE06 and DD-RSH-CAM. It rests on a trapped carrier's orbital in r²SCAN.", "r²SCAN": 2.67, "HSE06": 2.56, "DD-RSH-CAM": 3.01}, {"member": "La", "note": "None was found in r²SCAN. It isn't settled in HSE06 and DD-RSH-CAM."}, {"member": "Ce", "note": "It isn't settled in r²SCAN.", "HSE06": 0.95, "DD-RSH-CAM": 1.38}, {"member": "Gd", "note": "None was found in r²SCAN. It isn't settled in HSE06 and DD-RSH-CAM. Its 4f electrons are held in the core."}, {"member": "Er", "note": "None was found in r²SCAN. It isn't settled in HSE06 and DD-RSH-CAM. Its 4f electrons are held in the core."}, {"member": "Hf", "note": "A hydrogen-like model gives it in each method.", "r²SCAN": 0.03, "HSE06": 0.03, "DD-RSH-CAM": 0.03}, {"member": "W", "r²SCAN": 0.2, "HSE06": 0.18, "DD-RSH-CAM": 0.83}, {"member": "Re", "note": "It isn't settled in r²SCAN and HSE06.", "DD-RSH-CAM": 0.33}, {"member": "Ir", "r²SCAN": 1.76, "HSE06": 1.9, "DD-RSH-CAM": 2.57}, {"member": "Pt", "note": "It isn't settled in r²SCAN.", "HSE06": 0.68, "DD-RSH-CAM": 1.38}, {"member": "Au", "r²SCAN": 1.93, "HSE06": 2.2, "DD-RSH-CAM": 2.89}, {"member": "Pb", "note": "It is (+1/−1) in HSE06 and DD-RSH-CAM.", "r²SCAN": 0.88, "HSE06": 0.81, "DD-RSH-CAM": 1.2}, {"member": "Bi", "note": "It is (+2/0) in DD-RSH-CAM.", "r²SCAN": 2.08, "HSE06": 2.12, "DD-RSH-CAM": 2.56}], "agreement": {"margin": 0.05, "all methods": {"on_each_member's_sign": {"agree": 26, "disagree": 0, "too_close_to_tell": 7}, "on_each_pair's_order": {"agree": 439, "disagree": 34, "too_close_to_tell": 44}}, "HSE06 against DD-RSH-CAM": {"on_each_member's_sign": {"agree": 25, "disagree": 0, "too_close_to_tell": 7}, "on_each_pair's_order": {"agree": 427, "disagree": 28, "too_close_to_tell": 41}, "mean_difference": -0.482, "mean_absolute_difference_as_percent_of_the_mean_size": 20.8, "mean_absolute_difference_in_changes_between_members_as_percent_of_their_mean_size": 21.7}, "r²SCAN against DD-RSH-CAM": {"on_each_member's_sign": {"agree": 14, "disagree": 0, "too_close_to_tell": 7}, "on_each_pair's_order": {"agree": 173, "disagree": 12, "too_close_to_tell": 25}, "mean_difference": -0.634, "mean_absolute_difference_as_percent_of_the_mean_size": 31.7, "mean_absolute_difference_in_changes_between_members_as_percent_of_their_mean_size": 36.6}}}, {"quantity": "the acceptor level, at which it turns negative, in eV above the valence-band top", "methods_and_checks": ["Each member is one guest atom in a supercell at one k-point, corrected for the cell's size, and usually by a larger cell in r²SCAN, which in narrow gaps has four. With VASP its structures were searched for in PBEsol and relaxed in r²SCAN, with rVV10 where that is named. The hybrids HSE06 and DD-RSH-CAM, in our DFT code, start mainly from those and from each other's, and r²SCAN's levels are set against HSE06's band edges, so the three aren't independent. Spin–orbit coupling is left out. Where an element has several sites, members may be on different ones. A value that isn't settled is left out, and the members' own records have further doubts. On 104 measured levels r²SCAN was 14% of the gap off on average, which passed our mark. It missed on 3d metals on a site and in Ge. On 105 measured levels HSE06 was 13% of the gap off on average, which passed our mark. It missed on 3d metals on a site, on interstitials and in Ge. On 98 measured levels DD-RSH-CAM was 16% of the gap off on average, which passed our mark. It missed on 3d metals on a site, on interstitials, in Ge, on single acceptors, on interstitial hydrogen and on 3d metals. The tests of the method as it's run here weren't blind: the calculation, and our rules for which values count, were refined after results on those cases had been seen, though nothing was fitted to them. In earlier blind tests against measurement, all three passed our mark on hydrogen and missed it on single donors, and r²SCAN passed it on 3d metals and missed it on single acceptors. A level in the gap is never negative, so the tally of signs says nothing here."], "members": [{"member": "Be", "note": "It rests on a trapped carrier's orbital in r²SCAN. It was also given starting structures that our other runs suggested, which other members may have lacked.", "r²SCAN": 1.6, "HSE06": 1.22, "DD-RSH-CAM": 2.6}, {"member": "B", "note": "None was found in r²SCAN. None is counted, though there may be one, in HSE06 and DD-RSH-CAM."}, {"member": "C", "note": "None was found in each method."}, {"member": "Na", "note": "It isn't settled in r²SCAN. In DD-RSH-CAM a state came from a start with a further trapped hole, which r²SCAN wasn't given. It was also given starting structures that our other runs suggested, which other members may have lacked.", "HSE06": 1.35, "DD-RSH-CAM": 2.52}, {"member": "Mg", "note": "It is (+1/−1) in HSE06. It rests on a trapped carrier's orbital in r²SCAN. In DD-RSH-CAM a state came from a start with a further trapped hole, which r²SCAN wasn't given.", "r²SCAN": 1.28, "HSE06": 0.85, "DD-RSH-CAM": 2.12}, {"member": "Al", "note": "None was found in r²SCAN. It isn't settled in HSE06 and DD-RSH-CAM."}, {"member": "Si", "note": "None was found in each method."}, {"member": "P", "note": "None is counted, though there may be one, in each method."}, {"member": "K", "note": "It is (0/−2) in HSE06. It isn't settled in r²SCAN. In DD-RSH-CAM a state came from a start with a further trapped hole, which r²SCAN wasn't given. It was also given starting structures that our other runs suggested, which other members may have lacked.", "HSE06": 1.64, "DD-RSH-CAM": 2.61}, {"member": "Ca", "note": "It is (+1/−1) in HSE06 and DD-RSH-CAM. It rests on a trapped carrier's orbital in r²SCAN.", "r²SCAN": 1.24, "HSE06": 0.89, "DD-RSH-CAM": 1.96}, {"member": "Sc", "note": "None was found in r²SCAN. It isn't settled in HSE06 and DD-RSH-CAM."}, {"member": "Ti", "note": "None is counted, though there may be one, in each method."}, {"member": "V", "note": "None was found in r²SCAN and HSE06.", "DD-RSH-CAM": 5.69}, {"member": "Cr", "note": "None was found in HSE06. None is counted, though there may be one, in r²SCAN and DD-RSH-CAM."}, {"member": "Mn", "note": "It isn't settled in DD-RSH-CAM.", "r²SCAN": 3.69, "HSE06": 3.38}, {"member": "Fe", "r²SCAN": 4.0, "HSE06": 3.75, "DD-RSH-CAM": 5.22}, {"member": "Co", "r²SCAN": 3.21, "HSE06": 2.51, "DD-RSH-CAM": 3.57}, {"member": "Ni", "r²SCAN": 2.27, "HSE06": 1.76, "DD-RSH-CAM": 2.5}, {"member": "Cu", "note": "It was also given starting structures that our other runs suggested, which other members may have lacked.", "r²SCAN": 2.65, "HSE06": 2.08, "DD-RSH-CAM": 2.68}, {"member": "Zn", "note": "It rests on a trapped carrier's orbital in r²SCAN.", "r²SCAN": 1.47, "HSE06": 0.97, "DD-RSH-CAM": 2.23}, {"member": "Ge", "note": "None was found in each method."}, {"member": "As", "note": "None is counted, though there may be one, in each method."}, {"member": "Sr", "note": "It is (+1/−1) in HSE06 and DD-RSH-CAM. It rests on a trapped carrier's orbital in r²SCAN. It was also given starting structures that our other runs suggested, which other members may have lacked.", "r²SCAN": 1.34, "HSE06": 1.14, "DD-RSH-CAM": 2.15}, {"member": "Y", "note": "None was found in r²SCAN. It isn't settled in HSE06 and DD-RSH-CAM."}, {"member": "Zr", "note": "None was found in each method."}, {"member": "Nb", "note": "None is counted, though there may be one, in each method."}, {"member": "Mo", "note": "None was found in DD-RSH-CAM. None is counted, though there may be one, in r²SCAN and HSE06."}, {"member": "Rh", "note": "None was found in each method."}, {"member": "Cd", "note": "It isn't settled in r²SCAN.", "HSE06": 0.95, "DD-RSH-CAM": 2.11}, {"member": "In", "note": "None was found in r²SCAN. It isn't settled in HSE06 and DD-RSH-CAM."}, {"member": "Sn", "note": "None was found in each method."}, {"member": "Sb", "note": "None is counted, though there may be one, in HSE06 and DD-RSH-CAM. It isn't settled in r²SCAN."}, {"member": "Ba", "note": "It is (+2/−1) in HSE06 and DD-RSH-CAM. It rests on a trapped carrier's orbital in r²SCAN.", "r²SCAN": 1.8, "HSE06": 1.64, "DD-RSH-CAM": 2.71}, {"member": "La", "note": "None was found in r²SCAN. It isn't settled in HSE06 and DD-RSH-CAM."}, {"member": "Ce", "note": "None is counted, though there may be one, in each method."}, {"member": "Gd", "note": "None was found in r²SCAN. It isn't settled in HSE06 and DD-RSH-CAM. Its 4f electrons are held in the core."}, {"member": "Er", "note": "None was found in r²SCAN. It isn't settled in HSE06 and DD-RSH-CAM. Its 4f electrons are held in the core."}, {"member": "Hf", "note": "None is counted, though there may be one, in each method."}, {"member": "Ta", "note": "None is counted, though there may be one, in each method."}, {"member": "W", "note": "None was found in each method."}, {"member": "Re", "note": "None is counted, though there may be one, in each method."}, {"member": "Ir", "note": "None was found in r²SCAN and HSE06. None is counted, though there may be one, in DD-RSH-CAM."}, {"member": "Pt", "note": "None is counted, though there may be one, in r²SCAN.", "HSE06": 4.03, "DD-RSH-CAM": 5.03}, {"member": "Au", "r²SCAN": 3.27, "HSE06": 3.24, "DD-RSH-CAM": 4.0}, {"member": "Pb", "note": "It is (+1/−1) in HSE06 and DD-RSH-CAM.", "r²SCAN": 3.39, "HSE06": 3.4, "DD-RSH-CAM": 4.53}, {"member": "Bi", "note": "None is counted, though there may be one, in each method."}], "agreement": {"margin": 0.05, "all methods": {"on_each_member's_sign": {"agree": 17, "disagree": 0}, "on_each_pair's_order": {"agree": 116, "disagree": 6, "too_close_to_tell": 10}}, "DD-RSH-CAM against HSE06": {"on_each_member's_sign": {"agree": 16, "disagree": 0}, "on_each_pair's_order": {"agree": 105, "disagree": 6, "too_close_to_tell": 9}, "mean_difference": 1.07, "mean_absolute_difference_as_percent_of_the_mean_size": 54.5, "mean_absolute_difference_in_changes_between_members_as_percent_of_their_mean_size": 21.5}, "r²SCAN against HSE06": {"on_each_member's_sign": {"agree": 13, "disagree": 0}, "on_each_pair's_order": {"agree": 75, "disagree": 1, "too_close_to_tell": 2}, "mean_difference": 0.337, "mean_absolute_difference_as_percent_of_the_mean_size": 16.4, "mean_absolute_difference_in_changes_between_members_as_percent_of_their_mean_size": 19.8}}}, {"quantity": "formation energy from the elements at 0 K, with the Fermi level in mid-gap, in eV", "methods_and_checks": ["The guest comes from its element at 0 K, and any atom that it replaces returns to its own, so no compound limits their chemical potentials. The Fermi level is in the middle of HSE06's gap, and each method has its own lowest charge there. The elements have r²SCAN's structures and magnetic orders in each method, but for weak moments and moves worth under 0.05 eV, and any change that r²SCAN found in a larger supercell is added in each. Unless it's noted otherwise, the r²SCAN and rev-vdW-DF2 values are VASP's, shifted by our DFT code's difference from it on single points in r²SCAN. The HSE06 value comes from the same code and supercells as its levels, with no dispersion forces. The rev-vdW-DF2 value comes from single points in VASP on r²SCAN's structures and spins, at each charge within 0.5 eV of the lowest in r²SCAN. HSE06's and rev-vdW-DF2's formation energies haven't been checked against measurements."], "members": [{"member": "Be", "note": "It was also given starting structures that our other runs suggested, which other members may have lacked.", "r²SCAN": 0.15, "HSE06": 0.2, "rev-vdW-DF2": -0.2}, {"member": "B", "r²SCAN": -0.22, "HSE06": -0.35, "rev-vdW-DF2": -0.48}, {"member": "C", "r²SCAN": 3.18, "HSE06": 2.83, "rev-vdW-DF2": 2.72}, {"member": "Na", "note": "In DD-RSH-CAM a state came from a start with a further trapped hole, which r²SCAN wasn't given. It was also given starting structures that our other runs suggested, which other members may have lacked.", "r²SCAN": 4.26, "HSE06": 4.42, "rev-vdW-DF2": 4.17}, {"member": "Mg", "note": "In DD-RSH-CAM a state came from a start with a further trapped hole, which r²SCAN wasn't given.", "r²SCAN": -0.54, "HSE06": -0.42, "rev-vdW-DF2": -0.63}, {"member": "Al", "r²SCAN": -2.9, "rev-vdW-DF2": -2.88}, {"member": "Si", "r²SCAN": -3.27, "HSE06": -3.32, "rev-vdW-DF2": -3.23}, {"member": "P", "r²SCAN": -1.74, "HSE06": -2.03, "rev-vdW-DF2": -1.62}, {"member": "K", "note": "In DD-RSH-CAM a state came from a start with a further trapped hole, which r²SCAN wasn't given. It was also given starting structures that our other runs suggested, which other members may have lacked.", "r²SCAN": 6.22, "HSE06": 6.43, "rev-vdW-DF2": 5.96}, {"member": "Ca", "r²SCAN": -0.34, "HSE06": -0.18, "rev-vdW-DF2": -0.44}, {"member": "Sc", "note": "HSE06's value rests on elemental Sc, and a hybrid is poorly suited to a metal with partly filled d bands.", "r²SCAN": -4.16, "HSE06": -4.26, "rev-vdW-DF2": -4.03}, {"member": "Ti", "note": "HSE06's value rests on elemental Ti, and a hybrid is poorly suited to a metal with partly filled d bands.", "r²SCAN": -4.14, "HSE06": -4.22, "rev-vdW-DF2": -4.02}, {"member": "V", "note": "HSE06's value rests on elemental V, and a hybrid is poorly suited to a metal with partly filled d bands.", "r²SCAN": -1.98, "HSE06": -2.4, "rev-vdW-DF2": -1.73}, {"member": "Cr", "note": "The charge in mid-gap is 0 in r²SCAN, 0 in HSE06, +1 in rev-vdW-DF2. HSE06's value rests on elemental Cr, and a hybrid is poorly suited to a magnetic metal.", "r²SCAN": -0.88, "HSE06": -1.11, "rev-vdW-DF2": -0.37}, {"member": "Mn", "note": "HSE06's value rests on elemental Mn, and a hybrid is poorly suited to a magnetic metal.", "r²SCAN": -0.42, "HSE06": -0.13, "rev-vdW-DF2": -0.2}, {"member": "Fe", "note": "HSE06's value rests on elemental Fe, and a hybrid is poorly suited to a magnetic metal.", "r²SCAN": 1.26, "HSE06": 0.61, "rev-vdW-DF2": 1.84}, {"member": "Co", "note": "HSE06's value rests on elemental Co, and a hybrid is poorly suited to a magnetic metal.", "r²SCAN": 2.24, "HSE06": 1.81, "rev-vdW-DF2": 2.33}, {"member": "Ni", "note": "The charge in mid-gap is 0 in r²SCAN, −1 in HSE06, 0 in rev-vdW-DF2. HSE06's value rests on elemental Ni, and a hybrid is poorly suited to a magnetic metal.", "r²SCAN": 3.03, "HSE06": 2.4, "rev-vdW-DF2": 3.23}, {"member": "Cu", "note": "The charge in mid-gap is 0 in r²SCAN, −1 in HSE06, 0 in rev-vdW-DF2. It was also given starting structures that our other runs suggested, which other members may have lacked.", "r²SCAN": 4.05, "HSE06": 4.32, "rev-vdW-DF2": 4.12}, {"member": "Zn", "r²SCAN": 2.47, "HSE06": 2.48, "rev-vdW-DF2": 2.41}, {"member": "Ge", "r²SCAN": 0.1, "HSE06": -0.01, "rev-vdW-DF2": 0.12}, {"member": "As", "r²SCAN": 2.29, "HSE06": 2.1, "rev-vdW-DF2": 2.03}, {"member": "Sr", "note": "It was also given starting structures that our other runs suggested, which other members may have lacked.", "r²SCAN": 1.07, "HSE06": 1.21, "rev-vdW-DF2": 0.99}, {"member": "Y", "note": "HSE06's value rests on elemental Y, and a hybrid is poorly suited to a metal with partly filled d bands.", "r²SCAN": -3.5, "HSE06": -3.52, "rev-vdW-DF2": -3.35}, {"member": "Zr", "note": "HSE06's value rests on elemental Zr, and a hybrid is poorly suited to a metal with partly filled d bands.", "r²SCAN": -4.8, "HSE06": -4.85, "rev-vdW-DF2": -4.55}, {"member": "Nb", "note": "HSE06's value rests on elemental Nb, and a hybrid is poorly suited to a metal with partly filled d bands.", "r²SCAN": -2.98, "HSE06": -3.0, "rev-vdW-DF2": -2.88}, {"member": "Mo", "note": "HSE06's value rests on elemental Mo, and a hybrid is poorly suited to a metal with partly filled d bands.", "r²SCAN": 0.46, "HSE06": 0.55, "rev-vdW-DF2": 0.45}, {"member": "Rh", "note": "HSE06's value rests on elemental Rh, and a hybrid is poorly suited to a metal with partly filled d bands.", "r²SCAN": 3.06, "HSE06": 2.54, "rev-vdW-DF2": 3.1}, {"member": "Cd", "r²SCAN": 3.67, "HSE06": 3.85, "rev-vdW-DF2": 3.75}, {"member": "In", "r²SCAN": 0.9, "HSE06": 1.11, "rev-vdW-DF2": 1.16}, {"member": "Sn", "r²SCAN": 0.17, "HSE06": 0.27, "rev-vdW-DF2": 0.24}, {"member": "Sb", "r²SCAN": 1.14, "HSE06": 1.15, "rev-vdW-DF2": 1.26}, {"member": "Ba", "r²SCAN": 3.24, "HSE06": 3.38, "rev-vdW-DF2": 2.98}, {"member": "La", "note": "HSE06's value rests on elemental La, and a hybrid is poorly suited to a metal with partly filled d bands.", "r²SCAN": -1.91, "HSE06": -1.89, "rev-vdW-DF2": -1.78}, {"member": "Ce", "note": "HSE06's value rests on elemental Ce, and a hybrid is poorly suited to a metal with partly filled d bands.", "r²SCAN": -3.54, "HSE06": -4.01, "rev-vdW-DF2": -3.3}, {"member": "Gd", "note": "The shift of VASP's values is 0.27 eV upwards. The 4f electrons of Gd are held in the core, in the metal too, which may move all these values alike by some tenths of an eV. Its 4f electrons are held in the core.", "r²SCAN": -2.93, "HSE06": -2.85, "rev-vdW-DF2": -2.7}, {"member": "Er", "note": "The shift of VASP's values is 0.37 eV upwards. The 4f electrons of Er are held in the core, in the metal too, which may move all these values alike by some tenths of an eV. Its 4f electrons are held in the core.", "r²SCAN": -3.46, "HSE06": -3.35, "rev-vdW-DF2": -3.19}, {"member": "Hf", "note": "HSE06's value rests on elemental Hf, and a hybrid is poorly suited to a metal with partly filled d bands. The shift of VASP's values is 0.25 eV upwards.", "r²SCAN": -5.11, "HSE06": -5.08, "rev-vdW-DF2": -4.78}, {"member": "Ta", "note": "HSE06's value rests on elemental Ta, and a hybrid is poorly suited to a metal with partly filled d bands.", "r²SCAN": -3.75, "HSE06": -3.78, "rev-vdW-DF2": -3.58}, {"member": "W", "note": "HSE06's value rests on elemental W, and a hybrid is poorly suited to a metal with partly filled d bands. The shift of VASP's values is 0.29 eV downwards.", "r²SCAN": -0.27, "HSE06": -0.22, "rev-vdW-DF2": -0.27}, {"member": "Re", "note": "The charge in mid-gap is +1 in r²SCAN, +2 in rev-vdW-DF2. The shift of VASP's values is 0.26 eV downwards.", "r²SCAN": 1.59, "rev-vdW-DF2": 1.93}, {"member": "Ir", "note": "HSE06's value rests on elemental Ir, and a hybrid is poorly suited to a metal with partly filled d bands.", "r²SCAN": 3.52, "HSE06": 3.29, "rev-vdW-DF2": 3.46}, {"member": "Pt", "note": "HSE06's value rests on elemental Pt, and a hybrid is poorly suited to a metal with partly filled d bands.", "r²SCAN": 3.69, "HSE06": 3.54, "rev-vdW-DF2": 3.52}, {"member": "Au", "note": "The charge in mid-gap is +1 in r²SCAN, 0 in HSE06, +1 in rev-vdW-DF2.", "r²SCAN": 6.55, "HSE06": 6.86, "rev-vdW-DF2": 6.22}, {"member": "Pb", "r²SCAN": 3.17, "HSE06": 3.39, "rev-vdW-DF2": 3.15}, {"member": "Bi", "note": "The charge in mid-gap is +1 in r²SCAN, 0 in HSE06, 0 in rev-vdW-DF2.", "r²SCAN": 3.75, "HSE06": 3.95, "rev-vdW-DF2": 3.48}], "agreement": {"margin": 0.1, "all methods": {"on_each_member's_sign": {"agree": 44, "disagree": 1, "too_close_to_tell": 1}, "on_each_pair's_order": {"agree": 976, "disagree": 17, "too_close_to_tell": 42}}, "rev-vdW-DF2 against r²SCAN": {"on_each_member's_sign": {"agree": 44, "disagree": 1, "too_close_to_tell": 1}, "on_each_pair's_order": {"agree": 987, "disagree": 8, "too_close_to_tell": 40}, "mean_difference": 0.0439, "mean_absolute_difference_as_percent_of_the_mean_size": 7.0, "mean_absolute_difference_in_changes_between_members_as_percent_of_their_mean_size": 7.1}, "HSE06 against r²SCAN": {"on_each_member's_sign": {"agree": 43, "disagree": 0, "too_close_to_tell": 1}, "on_each_pair's_order": {"agree": 907, "disagree": 7, "too_close_to_tell": 32}, "mean_difference": -0.0452, "mean_absolute_difference_as_percent_of_the_mean_size": 7.3, "mean_absolute_difference_in_changes_between_members_as_percent_of_their_mean_size": 7.7}}}, {"quantity": "its charge with the Fermi level in mid-gap", "methods_and_checks": ["Each member is one guest atom in a supercell at one k-point, corrected for the cell's size, and usually by a larger cell in r²SCAN, which in narrow gaps has four. With VASP its structures were searched for in PBEsol and relaxed in r²SCAN, with rVV10 where that is named. The hybrids HSE06 and DD-RSH-CAM, in our DFT code, start mainly from those and from each other's, and r²SCAN's levels are set against HSE06's band edges, so the three aren't independent. Spin–orbit coupling is left out. Where an element has several sites, members may be on different ones. A value that isn't settled is left out, and the members' own records have further doubts. On 104 measured levels r²SCAN was 14% of the gap off on average, which passed our mark. It missed on 3d metals on a site and in Ge. On 105 measured levels HSE06 was 13% of the gap off on average, which passed our mark. It missed on 3d metals on a site, on interstitials and in Ge. On 98 measured levels DD-RSH-CAM was 16% of the gap off on average, which passed our mark. It missed on 3d metals on a site, on interstitials, in Ge, on single acceptors, on interstitial hydrogen and on 3d metals. The tests of the method as it's run here weren't blind: the calculation, and our rules for which values count, were refined after results on those cases had been seen, though nothing was fitted to them. In earlier blind tests against measurement, all three passed our mark on hydrogen and missed it on single donors, and r²SCAN passed it on 3d metals and missed it on single acceptors. In the tallies, a charge of 0 or two equal charges count as too close to tell."], "members": [{"member": "Be", "note": "It was also given starting structures that our other runs suggested, which other members may have lacked.", "r²SCAN": -1.0, "HSE06": -1.0, "DD-RSH-CAM": -1.0}, {"member": "B", "r²SCAN": 0.0, "HSE06": 0.0, "DD-RSH-CAM": 0.0}, {"member": "C", "r²SCAN": 1.0, "HSE06": 1.0, "DD-RSH-CAM": 1.0}, {"member": "Na", "note": "In DD-RSH-CAM a state came from a start with a further trapped hole, which r²SCAN wasn't given. It was also given starting structures that our other runs suggested, which other members may have lacked.", "r²SCAN": -2.0, "HSE06": -2.0, "DD-RSH-CAM": -2.0}, {"member": "Mg", "note": "In DD-RSH-CAM a state came from a start with a further trapped hole, which r²SCAN wasn't given.", "r²SCAN": -1.0, "HSE06": -1.0, "DD-RSH-CAM": -1.0}, {"member": "Al", "r²SCAN": 0.0, "DD-RSH-CAM": 0.0}, {"member": "Si", "r²SCAN": 1.0, "HSE06": 1.0, "DD-RSH-CAM": 1.0}, {"member": "P", "r²SCAN": 2.0, "HSE06": 2.0, "DD-RSH-CAM": 2.0}, {"member": "K", "note": "In DD-RSH-CAM a state came from a start with a further trapped hole, which r²SCAN wasn't given. It was also given starting structures that our other runs suggested, which other members may have lacked.", "r²SCAN": -2.0, "HSE06": -2.0, "DD-RSH-CAM": -1.0}, {"member": "Ca", "r²SCAN": -1.0, "HSE06": -1.0, "DD-RSH-CAM": -1.0}, {"member": "Sc", "r²SCAN": 0.0, "HSE06": 0.0, "DD-RSH-CAM": 0.0}, {"member": "Ti", "r²SCAN": 1.0, "HSE06": 1.0, "DD-RSH-CAM": 1.0}, {"member": "V", "r²SCAN": 1.0, "HSE06": 1.0, "DD-RSH-CAM": 0.0}, {"member": "Cr", "r²SCAN": 0.0, "HSE06": 0.0, "DD-RSH-CAM": 0.0}, {"member": "Mn", "r²SCAN": 1.0, "HSE06": 1.0}, {"member": "Fe", "r²SCAN": 0.0, "HSE06": 0.0, "DD-RSH-CAM": 0.0}, {"member": "Co", "r²SCAN": 0.0, "HSE06": 0.0, "DD-RSH-CAM": 0.0}, {"member": "Ni", "r²SCAN": 0.0, "HSE06": -1.0, "DD-RSH-CAM": -1.0}, {"member": "Cu", "note": "It was also given starting structures that our other runs suggested, which other members may have lacked.", "r²SCAN": 0.0, "HSE06": -1.0}, {"member": "Zn", "r²SCAN": -1.0, "HSE06": -1.0, "DD-RSH-CAM": -1.0}, {"member": "Ge", "r²SCAN": 1.0, "HSE06": 1.0, "DD-RSH-CAM": 1.0}, {"member": "As", "r²SCAN": 2.0, "HSE06": 2.0, "DD-RSH-CAM": 2.0}, {"member": "Sr", "note": "It was also given starting structures that our other runs suggested, which other members may have lacked.", "r²SCAN": -1.0, "HSE06": -1.0, "DD-RSH-CAM": -1.0}, {"member": "Y", "r²SCAN": 0.0, "HSE06": 0.0, "DD-RSH-CAM": 0.0}, {"member": "Zr", "r²SCAN": 1.0, "HSE06": 1.0, "DD-RSH-CAM": 1.0}, {"member": "Nb", "r²SCAN": 2.0, "HSE06": 2.0, "DD-RSH-CAM": 2.0}, {"member": "Mo", "r²SCAN": 2.0, "HSE06": 2.0, "DD-RSH-CAM": 2.0}, {"member": "Rh", "r²SCAN": 0.0, "HSE06": 0.0, "DD-RSH-CAM": 0.0}, {"member": "Cd", "r²SCAN": -1.0, "HSE06": -1.0}, {"member": "In", "r²SCAN": 0.0, "HSE06": 0.0, "DD-RSH-CAM": 0.0}, {"member": "Sn", "r²SCAN": 1.0, "HSE06": 1.0, "DD-RSH-CAM": 1.0}, {"member": "Sb", "r²SCAN": 2.0, "HSE06": 2.0, "DD-RSH-CAM": 2.0}, {"member": "Ba", "r²SCAN": -1.0, "HSE06": -1.0, "DD-RSH-CAM": -1.0}, {"member": "La", "r²SCAN": 0.0, "HSE06": 0.0, "DD-RSH-CAM": 0.0}, {"member": "Ce", "r²SCAN": 1.0, "HSE06": 1.0, "DD-RSH-CAM": 1.0}, {"member": "Gd", "note": "Its 4f electrons are held in the core.", "r²SCAN": 0.0, "HSE06": 0.0, "DD-RSH-CAM": 0.0}, {"member": "Er", "note": "Its 4f electrons are held in the core.", "r²SCAN": 0.0, "HSE06": 0.0, "DD-RSH-CAM": 0.0}, {"member": "Hf", "r²SCAN": 1.0, "HSE06": 1.0, "DD-RSH-CAM": 1.0}, {"member": "Ta", "r²SCAN": 2.0, "HSE06": 2.0, "DD-RSH-CAM": 2.0}, {"member": "W", "r²SCAN": 2.0, "HSE06": 2.0, "DD-RSH-CAM": 2.0}, {"member": "Re", "r²SCAN": 1.0, "DD-RSH-CAM": 1.0}, {"member": "Ir", "r²SCAN": 1.0, "HSE06": 1.0, "DD-RSH-CAM": 1.0}, {"member": "Pt", "r²SCAN": 1.0, "HSE06": 1.0, "DD-RSH-CAM": 1.0}, {"member": "Au", "r²SCAN": 1.0, "HSE06": 0.0, "DD-RSH-CAM": 0.0}, {"member": "Pb", "r²SCAN": 1.0, "HSE06": 1.0, "DD-RSH-CAM": 1.0}, {"member": "Bi", "r²SCAN": 1.0, "HSE06": 0.0, "DD-RSH-CAM": 2.0}], "agreement": {"all methods": {"on_each_member's_sign": {"agree": 29, "disagree": 0, "too_close_to_tell": 17}, "on_each_pair's_order": {"agree": 714, "disagree": 12, "too_close_to_tell": 303}}, "HSE06 against r²SCAN": {"on_each_member's_sign": {"agree": 29, "disagree": 0, "too_close_to_tell": 15}, "on_each_pair's_order": {"agree": 684, "disagree": 0, "too_close_to_tell": 262}, "mean_difference": -0.0909, "mean_absolute_difference_as_percent_of_the_mean_size": 10.0, "mean_absolute_difference_in_changes_between_members_as_percent_of_their_mean_size": 14.0}, "DD-RSH-CAM against r²SCAN": {"on_each_member's_sign": {"agree": 28, "disagree": 0, "too_close_to_tell": 15}, "on_each_pair's_order": {"agree": 639, "disagree": 0, "too_close_to_tell": 264}, "mean_difference": -0.0233, "mean_absolute_difference_as_percent_of_the_mean_size": 12.8, "mean_absolute_difference_in_changes_between_members_as_percent_of_their_mean_size": 18.8}}}, {"quantity": "the distance from the guest to its nearest atom at that charge, in Å", "methods_and_checks": ["It is VASP's, in the first supercell, after a search in PBEsol, and wasn't checked against measurement. Each functional relaxes from the last one's structure, and stops once it's predicted to gain under 8 meV more (16 in r²SCAN, after its first step), so distances may be a few hundredths of an Å off its own minimum, or still the last one's."], "members": [{"member": "Be", "note": "It was also given starting structures that our other runs suggested, which other members may have lacked.", "r²SCAN": 1.64}, {"member": "B", "r²SCAN": 1.39}, {"member": "C", "r²SCAN": 1.27}, {"member": "Na", "note": "In DD-RSH-CAM a state came from a start with a further trapped hole, which r²SCAN wasn't given. It was also given starting structures that our other runs suggested, which other members may have lacked.", "r²SCAN": 2.1}, {"member": "Mg", "note": "In DD-RSH-CAM a state came from a start with a further trapped hole, which r²SCAN wasn't given.", "r²SCAN": 1.99}, {"member": "Al", "r²SCAN": 1.77}, {"member": "Si", "r²SCAN": 1.65}, {"member": "P", "r²SCAN": 1.54}, {"member": "K", "note": "In DD-RSH-CAM a state came from a start with a further trapped hole, which r²SCAN wasn't given. It was also given starting structures that our other runs suggested, which other members may have lacked.", "r²SCAN": 2.29}, {"member": "Ca", "r²SCAN": 2.17}, {"member": "Sc", "r²SCAN": 2.04}, {"member": "Ti", "r²SCAN": 1.89}, {"member": "V", "r²SCAN": 1.87}, {"member": "Cr", "r²SCAN": 1.96}, {"member": "Mn", "r²SCAN": 1.88}, {"member": "Fe", "r²SCAN": 1.95}, {"member": "Co", "r²SCAN": 1.91}, {"member": "Ni", "r²SCAN": 1.87}, {"member": "Cu", "note": "It was also given starting structures that our other runs suggested, which other members may have lacked.", "r²SCAN": 1.94}, {"member": "Zn", "r²SCAN": 1.91}, {"member": "Ge", "r²SCAN": 1.77}, {"member": "As", "r²SCAN": 1.82}, {"member": "Sr", "note": "It was also given starting structures that our other runs suggested, which other members may have lacked.", "r²SCAN": 2.26}, {"member": "Y", "r²SCAN": 2.15}, {"member": "Zr", "r²SCAN": 2.03}, {"member": "Nb", "r²SCAN": 1.91}, {"member": "Mo", "r²SCAN": 1.8}, {"member": "Rh", "r²SCAN": 2.03}, {"member": "Cd", "r²SCAN": 2.15}, {"member": "In", "r²SCAN": 2.07}, {"member": "Sn", "r²SCAN": 2.02}, {"member": "Sb", "r²SCAN": 1.96}, {"member": "Ba", "r²SCAN": 2.32}, {"member": "La", "r²SCAN": 2.23}, {"member": "Ce", "r²SCAN": 2.16}, {"member": "Gd", "note": "Its 4f electrons are held in the core.", "r²SCAN": 2.17}, {"member": "Er", "note": "Its 4f electrons are held in the core.", "r²SCAN": 2.13}, {"member": "Hf", "r²SCAN": 2.01}, {"member": "Ta", "r²SCAN": 1.93}, {"member": "W", "r²SCAN": 1.91}, {"member": "Re", "r²SCAN": 2.01}, {"member": "Ir", "r²SCAN": 1.97}, {"member": "Pt", "r²SCAN": 2.01}, {"member": "Au", "r²SCAN": 2.0}, {"member": "Pb", "r²SCAN": 2.09}, {"member": "Bi", "r²SCAN": 2.16}]}]}